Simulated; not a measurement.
{"formula": "Sr2In2O5", "space_group": "Ima2", "property": "pair of antisites", "of": {"defect": "In and Sr on each other's sites", "charge": 0}, "method": {"name": "r²SCAN supercell, relaxed in a fixed cell", "program": "dft", "known_error": "It wasn't checked against measurement; in seven tests a larger cell changed it by up to 0.34 eV, and may change it by more where the two atoms aren't neighbours or leave their sites."}, "notes": ["Two nearby atoms of unlike elements, from among In and Sr, were exchanged in a supercell of 90 atoms that repeats every 12.2 Å, and all atoms were relaxed in the fixed cell.", "Only the neutral defect was calculated, though in a crystal with a gap a charged one may cost less.", "An element's sites are numbered in the order in which the structure lists them.", "The remaining notes are on the crystal's structure and ground state.", "The gap of an oxide of Zn, Cd, In or tetravalent Sn in r²SCAN is often half the real one."], "structure": {"cell": {"a": 15.862, "b": 6.066, "c": 5.837}, "sites": [["Sr", "8c", 0.107, 0.025, 0], ["In", "4a", 0, 0, 0.4866], ["In", "4b", 0.25, 0.5634, 0.028], ["O", "4b", 0.25, 0.6178, 0.3858], ["O", "8c", 0.0161, 0.7442, 0.2403], ["O", "8c", 0.1385, 0.0782, 0.4436]], "relaxed_in": "r²SCAN", "starting_structure": "a measured one from the Crystallography Open Database"}, "values": {"energy_to_exchange_two_nearby_atoms_eV": 1.72}, "ground_state": {"method": "r²SCAN", "program": "dft", "energy_above_hull_meV_per_atom": 46, "magnetic_order": "none"}, "notes_on_the_results": {"notes": ["The cheapest pair is In2–Sr (3.98 Å), whose exchange takes 1.72 eV.", "The mean distance to the atoms that were nearest to each site goes from 2.07 to 2.36 Å with Sr on In2's site (4 O) and from 2.59 to 2.21 Å with In on Sr's site (5 O, which end at 2.08 to 2.28 Å). The distances that shorten by 0.4 Å or more, to under 3.6 Å, are 2 In–O from 2.64 to 2.22 Å, 1 O–O from 3.59 to 3.17 Å, 1 O–O from 3.74 to 3.17 Å, 2 O–O from 3.89 to 3.35 Å and 1 O–O from 4.64 to 3.57 Å. One O atom moves by 0.7 Å.", "The crystal's gap in r²SCAN is 1.47 eV, and the swap leaves no level deep in it, and no free electrons or holes.", "A learned potential (PET-OMat) gave DFT its first guesses, and found no other low minimum by pushing the atoms around this pair, leaving aside any in which it goes back. Also relaxed: In2–Sr (3.61 Å) from a pushed guess, 0.27 eV higher; In2–Sr (3.86 Å), 0.38 eV higher; In2–Sr (3.61 Å) from its first guess, 0.41 eV higher; In1–Sr (3.61 Å), 0.73 eV higher; In1–Sr (3.45 Å), 0.89 eV higher; In1–Sr (3.31 Å), 0.93 eV higher; In1–Sr (3.34 Å), 1.05 eV higher."]}, "run_times": {"this_property": ["The learned potential PET-OMat, relaxations of a supercell with an antisite pair (90 atoms, 7 defect positions): 66 s on 16 vCPUs (Intel Xeon).", "r²SCAN relaxation in a fixed cell, 9 runs (90 atoms, 4 k-points): from 28 s (5 steps) to 44 s (7 steps) on 16 vCPUs (AMD EPYC), summing to 5.2 min.", "r²SCAN single point, 17 runs (90 atoms): from 27 s (4 k-points, spin-polarised) to 69 s (16 k-points) on 16 vCPUs (AMD EPYC), summing to 11 min.", "r²SCAN single point, 2 runs (18 atoms): 15 s (20 k-points) and 30 s (80 k-points) on 4 vCPUs (AMD EPYC).", "Together these used 4.6 vCPU-hours.", "Its runs, timed or not, include those on the perfect crystal."]}}